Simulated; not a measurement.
{"formula": "CaMg2As2", "space_group": "P-3m1", "property": "orbital make-up of the electronic states", "method": {"name": "r²SCAN, with Löwdin's projections of the states", "program": "our DFT code", "known_error": "In our tests on 61 crystals, our DFT code and VASP agreed within 0.05 eV on a centre and 1 point on a share nine times in ten, but another choice of orbitals often changes a share by 10 to 60% of itself, and typically moves a centre by 0.1 eV, or by 0.3 for an early metal's d and 0.7 for a metal's p."}, "notes": ["Our DFT code projects the states on free atoms' orbitals, made orthogonal by Löwdin's method, and our own script averages over energy, so counts and shares are approximate.", "A shell's centre is the mean energy of the middle 80% of its filled states, over all its element's atoms, and its marks are the means around their 10% and 90% points. Its count includes its share of the bonds, so a formally empty shell has one too.", "Energies are from the valence-band top, and states are counted down to −17 eV. A shell may have gaps between its marks, so its centre is a mean and needn't be a level. Weight in a distant band can pull a mark far out, and the centre too.", "The shares of the highest filled and the lowest empty state are means over any states that are degenerate with them. Those within 0.3 eV can differ, since a flatter band nearby can outweigh that state.", "The empty d shell of Ca is projected on for the shares, and not for the counts.", "The d shell of Ca is wide enough to take in part of the neighbours' states, so its weight in the filled states can be too high.", "The remaining notes are on the crystal's structure and ground state.", "The gap in r²SCAN is typically 20 to 30% too narrow, by our tests."], "caution": "Some of these results are doubtful; see the notes after them.", "values": {"filled_shells": {"As 4s": {"electrons_per_atom": 1.8, "centre_eV": -10.11, "lower_mark_eV": -10.6, "upper_mark_eV": -8.5}, "As 4p": {"electrons_per_atom": 5.0, "centre_eV": -1.95, "lower_mark_eV": -3.6, "upper_mark_eV": -0.8}}, "shares_within_0.3_eV_of_the_valence_band_top_percent": {"As 4p": 95, "Ca 3d": 3, "the rest": 3}, "shares_within_0.3_eV_of_the_conduction_band_bottom_percent": {"Ca 3d": 54, "As 4p": 5, "As 4s": 1, "the rest": 40}, "shares_of_the_highest_filled_state_percent": {"As 4p": 98, "the rest": 2}, "shares_of_the_lowest_empty_state_percent": {"Ca 3d": 56, "As 4p": 5, "As 4s": 1, "the rest": 38}}, "structure": {"cell": {"a": 4.347, "c": 7.116}, "sites": [["Ca", "1a", 0, 0, 0], ["Mg", "2d", "1/3", "2/3", 0.3662], ["As", "2d", "1/3", "2/3", 0.7493]], "relaxed_in": "r²SCAN", "starting_structure": "a measured one from the Crystallography Open Database"}, "ground_state": {"method": "r²SCAN", "program": "our DFT code", "energy_above_hull_meV_per_atom": 0, "magnetic_order": "none"}, "notes_on_the_results": {"notes": ["The rest of the states lies in shells that aren't named, such as most elements' outer s, or in no orbital, as between the atoms. At the conduction-band bottom it is so large that the named shells are a poor description. Most metals' empty p shells aren't projected on, so their neighbours' counts and shares take in part of that weight."]}, "run_times": {"this_property": ["Our DFT code, r²SCAN single point with density of states, 2 runs (5 atoms, 196 k-points, 1,800-point k-mesh for the density of states): 8 to 21 s each on 4 vCPUs (AMD EPYC).", "Of these, the runs added for the analysis of the shells used 32 vCPU-seconds.", "Of these, the runs added for the analysis of the band edges used 84 vCPU-seconds."]}}